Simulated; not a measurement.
{"formula": "RbCaVBr6", "space_group": "P312", "property": "magnetic ground state among collinear orders", "method": {"name": "r²SCAN+U+rVV10 (U = 1 eV on V)", "program": "dft", "known_error": "On oxides and halides with a U in our tests, it told rightly whether a magnet has a net moment or is an antiferromagnet in 158 of 184, missed measured ordered moments by 0.3 μB on average, and gave an order to 10 of 11 that really have none. Its competing phases and elements may have used any of our builds. Put on one zero, their energies agreed within 0.13 meV per atom in nine of ten, but about one magnetic run in fifty ended in another state."}, "notes": ["The moments are spins alone, and a site's is that within a sphere whose radius is about 0.4 of its atom's shortest bond.", "In our tests on five chlorides and bromides, the gap in r²SCAN with a U was up to 1.5 eV too narrow."], "caution": "Some of these results are doubtful; see the notes after them.", "structure": {"cell": {"a": 7.074, "c": 7.314}, "sites": [["Rb", "1a", 0, 0, 0], ["Ca", "1d", "1/3", "2/3", 0.5], ["V", "1f", "2/3", "1/3", 0.5], ["Br", "6l", 0.3795, 0.0332, 0.705]], "relaxed_in": "r²SCAN+U+rVV10 (U = 1 eV on V)", "starting_structure": "a calculated one from the Alexandria database"}, "values": {"magnetic_order": "ferromagnetic", "kind_of_order_is_decided_in_this_method": false, "net_moment_μB_per_formula_unit": 2.0, "magnetisation_T": 0.074, "site_moments_μB": {"V": 1.86}, "list_of_orders": [{"order": "parallel spins", "energy_meV_per_magnetic_atom": 0}, {"order": "spins opposed in none of the V–V pairs at 7.07 Å and all at 7.31 Å", "energy_meV_per_magnetic_atom": 0.0}, {"order": "spins opposed in 2/3 of the V–V pairs at 7.07 Å and none at 7.31 Å", "energy_meV_per_magnetic_atom": 0.1}, {"order": "spins opposed in 2/3 of the V–V pairs at 7.07 Å and all at 7.31 Å", "energy_meV_per_magnetic_atom": 0.1}]}, "ground_state": {"method": "r²SCAN+U+rVV10", "program": "dft", "energy_above_hull_meV_per_atom": 48}, "notes_on_the_results": {"notes": ["By their coarse meshes of k-points, the list's energies can be several meV off.", "The magnetic order is undecided, since the lowest states are too close to rank with confidence. One of them has opposed spins and no net moment, and the values are for another. The spins lie 7.1 Å or more apart and hardly couple, so they would be paramagnetic at all but the lowest temperatures.", "This is the lowest state found from five collinear starts. The list's distances and energies, per V, are from rougher runs with fewer k-points, on the structure relaxed from parallel spins. With the full k-points, and relaxed only where that promised a gain, the best other state lies within 0.1 meV per V of it. The gap depends on the order: in r²SCAN+U+rVV10 and on the same k-points, another state, with opposed spins and no net moment, has a gap that is 0.06 eV wider. In the rougher runs, an opposed order at +0.1 meV per V has a gap in r²SCAN+U+rVV10 that is 0.15 eV wider than parallel spins'. The list leaves out the state without moments, which lies at +2060.", "The electrons with a U may settle in several states, and this is the lowest that a search found in this cell."]}}